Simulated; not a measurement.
{"formula": "Dy2VO5", "space_group": "P2_1/c", "property": "altermagnetism and spin splitting", "method": {"name": "r²SCAN+U (U = 1 eV on V)", "program": "our DFT code", "known_error": "Its classing of a given order agreed with a second analysis for all 137 antiferromagnets in our tests, so it is as sure as the calculated order and structure."}, "notes": ["The class leaves out the moments of the 4f electrons that are held in the core, and so holds only while those have no order of their own.", "The remaining notes are on the crystal's structure and ground state.", "Dy is calculated as trivalent, with its 4f electrons held in the core, so their moment and levels are left out. Its PAW file is pslibrary's, regenerated with an added f projector that was set by agreement with VASP.", "r²SCAN+U can choose the wrong magnetic order, or give one to a crystal that really has none.", "A U can give moments to a compound with one d electron that really has none, as it does the metal SrVO₃, and VO₂, whose ions really pair."], "structure": {"cell": {"a": 9.171, "b": 7.018, "c": 6.703, "beta": 95.24}, "sites": [["Dy", "4e", 0.0287, 0.1184, 0.2325], ["Dy", "4e", 0.3484, 0.1476, -0.0413], ["V", "4e", 0.3075, 0.6023, -0.0386], ["O", "4e", 0.1095, 0.6421, 0.9567], ["O", "4e", 0.1042, 0.1193, 0.9104], ["O", "4e", 0.2789, 0.0829, 0.2666], ["O", "4e", 0.3775, 0.0671, 0.6391], ["O", "4e", 0.3982, 0.6757, 0.4841]], "relaxed_in": "r²SCAN+U (U = 1 eV on V)", "starting_structure": "a calculated one from the Materials Project"}, "values": {"is_altermagnet_without_4f_moments": false, "largest_spin_moment_within_a_sphere_without_4f_moments_μB": 0.71, "best_other_order_less_best_altermagnet_meV_per_magnetic_atom": -1.6}, "ground_state": {"method": "r²SCAN+U", "program": "our DFT code", "energy_above_hull_meV_per_atom": 41, "magnetic_order_without_4f_moments": "antiferromagnetic"}, "notes_on_the_results": {"notes": ["In the calculated order, spins are opposed in all of the V–V pairs at 3.80 Å and in all at 3.94 Å. The real crystal's pattern can be another.", "It isn't an altermagnet, since an inversion takes one spin's atoms to the other's, which makes the two spins' bands the same at every k-point. Of the orders that were searched, the best altermagnet lies 1.6 meV per V higher. That compares the best order of each sort on the structure and k-points of the search's rougher runs, and so leaves out what each gains by relaxing."]}}